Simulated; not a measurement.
{"formula": "PdSiS3", "space_group": "C2/m", "property": "large polarons", "method": {"name": "r²SCAN+rVV10, by Fröhlich's model and Feynman's solution of it, from the band masses, the Born charges and the vibrations at Γ, with the response to a field in r²SCAN", "program": "dft", "known_error": "In our tests on six simple semiconductors and halides, the electrons' coupling lay within 20% of the value that follows from measurements in five (listed by Devreese, arXiv:cond-mat/0004497) and was half of it in CuCl (whose measured phonon we took from memory), and holes, edges of d or f bands and compounds of Pb, Bi or Po weren't tested."}, "notes": ["Masses are in electron masses, at the polar phonons' energy from each band edge, and α is the Fröhlich coupling. The model leaves out short-range forces, which can trap a carrier whatever its α.", "Here k is in the reciprocal vectors of the cell that is given.", "The remaining notes are on the crystal's structure and ground state.", "The gap in r²SCAN+rVV10 is typically 20 to 30% too narrow, by our tests."], "caution": "Some of these results are doubtful; see the notes after them.", "structure": {"cell": {"a": 14.015, "b": 3.403, "c": 9.081, "beta": 106.8}, "sites": [["Pd", "4i", 0.1103, 0, 0.4735], ["Si", "4i", 0.4153, 0, 0.196], ["S", "4i", 0.1262, 0, 0.9548], ["S", "4i", 0.3251, 0, 0.3495], ["S", "4i", 0.4264, 0, 0.71]], "relaxed_in": "r²SCAN+rVV10", "starting_structure": "a calculated one, made by putting other elements into a structure from the Materials Project or the Crystallography Open Database and relaxing it with the learned potential PET-OMat"}, "values": {"electron_frohlich_coupling": 0.236, "electron_polaron_binding_meV": 13, "electron_polaron_mass_m_e": 0.67, "hole_frohlich_coupling": 0.39, "hole_polaron_binding_meV": 22, "hole_polaron_mass_m_e": 2.2, "mean_longitudinal_polar_phonon_meV": 57}, "ground_state": {"method": "r²SCAN+rVV10", "program": "dft", "energy_above_hull_meV_per_atom": 16, "magnetic_order": "none"}, "notes_on_the_results": {"notes": ["ε∞ is 6.56 and ε₀ is 7.52, and 1/ε∞ − 1/ε₀, as a mean over directions, is 0.0183. The longitudinal polar modes that screen most lie between 45 and 72 meV.", "Electrons, at a point near k = (0.05, 0.23, −0.51): the conductivity mass is 0.64, and α uses ⟨√m⟩² = 0.70. Summed over the polar modes, α is 0.24, and with a mean phonon of 56 meV the length √(ħ/2mω) is 9.9 Å. The polaron is bound by 13.3 meV, and its mass is 0.67. With the band's anisotropy, the coupling adds to the polaron's mass, to first order, as α = 0.29 would in a round band. By direction and band, the masses run from about 0.37 to 3.6 or more, so one mass stands for them only roughly.", "Holes, at a point near k = (0.24, 0, 0.43): the conductivity mass is 2.1, and α uses ⟨√m⟩² = 1.9. Summed over the polar modes, α is 0.39, and with a mean phonon of 57 meV the length √(ħ/2mω) is 6.0 Å. The polaron is bound by 22.4 meV, and its mass is 2.2.", "Each band within 0.12 eV of an edge is calculated out to 0.4 Å⁻¹ from it, and interpolated smoothly between the calculated directions. The conductivity mass is from the carriers' mean squared speed in those bands, by Boltzmann's weights. Their kT is set to two fifths of the phonons' energy, so that a parabolic band's current would be carried at that energy.", "For the coupling and the range of masses, a band is taken as a parabola in each direction, which understates α and the polaron's mass where it flattens further out. Where it doesn't reach the phonons' energy, the parabola is fitted where it comes nearest to that, and is rough. In the coupling, a split-off band counts by its Boltzmann factor at 300 K, or is left out if it's over 0.04 eV away and flat in some direction. A polaron's mass is the conductivity mass times the factor that Feynman's whole solution gives for the ellipsoid that best fits its band.", "With so narrow a calculated gap, ε∞ and a light band's mass can be far off, and the polarons' values with them."]}, "run_times": {"this_property": ["r²SCAN+rVV10 finite-difference Γ-point phonons with their ground state (10 atoms, 81 k-points): 36 s on 16 vCPUs (AMD EPYC).", "r²SCAN DFPT permittivity and Born charges with their ground state (10 atoms, 81 k-points, further k-points of its own for the field's response): 18 s on 16 vCPUs (AMD EPYC).", "r²SCAN+rVV10 single point with band energies, 2 runs (10 atoms, 60 k-points): 8 s (bands at 197 k-points) and 12 s (bands at 393 k-points) on 16 vCPUs (AMD EPYC).", "r²SCAN+rVV10 single point with band energies, 3 runs (10 atoms, 60 k-points): from 5 s to 10 s (both of those: bands at 1 k-point) on 4 vCPUs (AMD EPYC), summing to 24 s.", "Together these used 21 vCPU-minutes."]}}